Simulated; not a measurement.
{"formula": "CrRh2O6", "space_group": "P-31m", "property": "orbital make-up of the electronic states", "method": {"name": "r²SCAN, with Löwdin's projections of the states", "program": "our DFT code", "known_error": "In our tests on 61 crystals, our DFT code and VASP agreed within 0.05 eV on a centre and 1 point on a share nine times in ten, but another choice of orbitals often changes a share by 10 to 60% of itself, and typically moves a centre by 0.1 eV, or by 0.3 for an early metal's d and 0.7 for a metal's p."}, "notes": ["Our DFT code projects the states on free atoms' orbitals, made orthogonal by Löwdin's method, and our own script averages over energy, so counts and shares are approximate.", "A shell's centre is the mean energy of the middle 80% of its filled states, over all its element's atoms, and its marks are the means around their 10% and 90% points. Its count includes its share of the bonds, so a formally empty shell has one too.", "What a shell has below the lowest energy that is counted, as in the 2s bands of N, O and F, is left out, so its count can be short.", "Energies are from the Fermi level, and states are counted down to −12 eV. A shell may have gaps between its marks, so its centre is a mean and needn't be a level. Weight in a distant band can pull a mark far out, and the centre too.", "Densities of states are of both spins, and are converged to about 5%, except beside narrow peaks and in dips. Those at the Fermi level are averaged over about 0.1 eV, so beside a steep edge they take in its tail.", "The rest of the states lies in shells that aren't named, such as most elements' outer s, or in no orbital, as between the atoms. Most metals' empty p shells aren't projected on, so their neighbours' counts and shares take in part of that weight.", "The remaining notes are on the crystal's structure and ground state.", "Without a U, r²SCAN can turn an insulating oxide or halide with moments into a metal.", "r²SCAN can give a metal moments that are too large, or that the real one lacks, and can choose the wrong order."], "caution": "The crystal's structure or ground state is in some doubt; see the notes after the results.", "values": {"filled_shells": {"Cr 3d": {"electrons_per_atom": 4.0, "centre_eV": -3.25, "lower_mark_eV": -6.8, "upper_mark_eV": -0.8}, "Rh 4d": {"electrons_per_atom": 7.0, "centre_eV": -3.74, "lower_mark_eV": -7.1, "upper_mark_eV": -0.7}, "O 2p": {"electrons_per_atom": 4.8, "centre_eV": -4.45, "lower_mark_eV": -7.1, "upper_mark_eV": -1.3}}, "states_at_the_fermi_level_per_eV_per_atom": 0.35, "mean_states_per_eV_per_atom_in_ranges_from_the_fermi_level": {"−1.5 to 0 eV": 0.61, "−0.3 to 0 eV": 0.3, "0 to 0.3 eV": 0.49, "0 to 1.5 eV": 0.24}, "shares_at_the_fermi_level_percent": {"O 2p": 50, "Rh 4d": 31, "Cr 3d": 16, "the rest": 2}, "states_at_the_fermi_level_per_eV_per_atom_of_its_element": {"Cr 3d": 0.52, "Rh 4d": 0.49, "O 2p": 0.26}}, "structure": {"cell": {"a": 4.951, "c": 4.192}, "sites": [["Cr", "1a", 0, 0, 0], ["Rh", "2d", "1/3", "2/3", 0.5], ["O", "6k", 0.3314, 0, 0.2442]], "relaxed_in": "r²SCAN", "starting_structure": "a calculated one from the Alexandria database"}, "ground_state": {"method": "r²SCAN", "program": "our DFT code", "energy_above_hull_meV_per_atom": 125, "magnetic_order": "ferrimagnetic"}, "notes_on_the_results": {"notes": ["Within 1.5 eV of the Fermi level the density of states, per eV and atom and averaged over about 0.1 eV, is highest (0.82) at −1.10 eV. It stays above half of that from −2.03 to −0.28 eV, which reaches beyond those 1.5 eV. Unaveraged, it is under 0.002, as in a gap or a very light band, from about +0.81 to +1.06 eV.", "The remaining notes are on the crystal's structure and ground state.", "The crystal lies 125 meV per atom above another structure of this formula, one built by analogy with a form of Rh₂MoO₆, in space group P4_2/mnm.", "The ground state leaves out spin–orbit coupling, which is strong on Rh, and can change or remove the moments, and with them the order and any gap."]}, "run_times": {"this_property": ["Our DFT code, r²SCAN single point with density of states (9 atoms, 576 k-points, 3,600-point k-mesh for the density of states, spin-polarised): 33 s on 16 vCPUs (Intel Xeon)."]}}